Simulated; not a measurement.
{"formula": "NbOF3", "space_group": "Immm", "property": "band gap", "method": {"name": "HSE06, without phonons or spin–orbit coupling, but for the values that name the coupling", "program": "dft", "known_error": "In our tests on 25 oxides of early transition metals to which it gave 2 to 4 eV, HSE06 missed the measured gap, mostly an edge of absorption, by 0.4 eV on average, and was usually too wide."}, "notes": ["Coordinates of k are in the reciprocal axes of the conventional cell."], "values": {"band_gap_eV": 3.83, "gap_type": "direct", "valence_top_at": "Γ", "conduction_bottom_at": "Γ", "least_direct_gap_eV": 3.83, "band_gap_with_spin_orbit_eV": 3.82}, "structure": {"cell": {"a": 3.825, "b": 4.063, "c": 8.119}, "sites": [["Nb", "2a", 0, 0, 0], ["O", "2b", 0, 0.5, 0.5], ["F", "2d", 0.5, 0, 0.5], ["F", "4i", 0, 0, 0.2316]], "relaxed_in": "r²SCAN+rVV10", "starting_structure": "a calculated one from the Materials Project"}, "ground_state": {"method": "r²SCAN+rVV10", "program": "dft", "energy_above_hull_meV_per_atom": 96, "band_gap_eV": 2.76, "magnetic_order": "none"}, "notes_on_the_results": {"notes": ["The valence bands are as high at the zone-boundary point k = (0, 0, 1), to within 0.01 eV.", "The gap with spin–orbit coupling is HSE06's, less the 0.01 eV that the coupling takes from the gap in r²SCAN on this structure.", "The remaining notes are on the crystal's structure and ground state.", "The crystal lies 96 meV per atom above another structure of this formula, one from our own calculations in space group Cmcm."]}, "run_times": {"this_property": ["HSE06 single point with band energies (5 atoms, 128 k-points, bands at 1 k-point): 10 s on 16 vCPUs (Intel Xeon).", "r²SCAN single point, 2 runs (5 atoms): 5 s (128 k-points) and 8 s (600 k-points) on 4 vCPUs (Intel Xeon).", "r²SCAN single point with band energies, 2 runs (5 atoms, 128 k-points): 6 s (bands at 13 k-points) and 9 s (bands at 173 k-points) on 4 vCPUs (Intel Xeon).", "r²SCAN+SOC single point with band energies (5 atoms, 128 k-points, with a search for the band edges over many further k-points): 5 s on 16 vCPUs (AMD EPYC).", "Together these used 5.9 vCPU-minutes.", "Of these, the runs added for a study of the band edges with spin–orbit coupling (methods run: r²SCAN, r²SCAN+SOC) used 3.2 vCPU-minutes.", "A calculation may also rest on runs that weren't added for it."]}}